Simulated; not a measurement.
{"series": "Competing phases: rutile TiO₂ with n times 1 Hf for Ti, in the lowest arrangement found, stress-free", "what_changes": "the share", "about": "These values are gathered from the members' own records, and the series may have further members that aren't given here. A pair of members is compared in the methods that have both. The methods disagree on it if two put it in opposite orders, each by more than any stated margin, and it's otherwise too close to tell if one is within that margin. Signs are counted likewise. A percentage is null where the mean size is within the margin. Agreement between methods doesn't show that they're right.", "quantities": [{"quantity": "the anatase phase's energy over the rutile one's, in meV per formula unit", "methods_and_checks": [{"for": ["n = 0"], "about": "DFT in VASP at 0 K, in small ordered cells, from structures that the learned potential PET-MAD proposed. Each functional has its own relaxations, but for HSE06, which is on the r²SCAN+rVV10 structures. Of the checks against measurements that bear on such cells, r²SCAN+rVV10 passed none and missed 1, as the members' records say. Every method here puts undoped anatase, brookite and α-PbO₂-type TiO₂ below rutile, though all three are measured to lie above it."}, {"for": ["n = 1 in 16 formula units, Ti₁₅HfO₃₂", "n = 1 in 8 formula units, Ti₇HfO₁₆"], "about": "DFT in VASP at 0 K, in small ordered cells, from structures that the learned potential PET-MAD proposed. Each functional has its own relaxations, but for HSE06, which is on the r²SCAN+rVV10 structures. Of the checks against measurements that bear on such cells, r²SCAN+rVV10 passed none and missed 1, as the members' records say. A doped cell is one arrangement in one shape of cell, either of which can decide the sign of a change. Every method here puts undoped anatase, brookite and α-PbO₂-type TiO₂ below rutile, though all three are measured to lie above it."}], "members": [{"member": "n = 0", "r²SCAN+rVV10": -4.3, "PBEsol": -62.8, "LDA": -34.6, "HSE06": -91.3}, {"member": "n = 1 in 16 formula units, Ti₁₅HfO₃₂", "r²SCAN+rVV10": -2.2, "PBEsol": -62.1, "LDA": -33.6, "HSE06": -93.7}, {"member": "n = 1 in 8 formula units, Ti₇HfO₁₆", "r²SCAN+rVV10": -3.3, "PBEsol": -62.9, "LDA": -36.8, "HSE06": -90.9}], "agreement": {"margin": 1.5, "all methods": {"on_each_member's_sign": {"agree": 3, "disagree": 0}, "on_each_pair's_order": {"agree": 0, "disagree": 2, "too_close_to_tell": 1}}, "PBEsol against r²SCAN+rVV10": {"on_each_member's_sign": {"agree": 3, "disagree": 0}, "on_each_pair's_order": {"agree": 0, "disagree": 0, "too_close_to_tell": 3}, "mean_difference": -59.3, "mean_absolute_difference_as_percent_of_the_mean_size": 1816.3, "mean_absolute_difference_in_changes_between_members_as_percent_of_their_mean_size": null}, "LDA against r²SCAN+rVV10": {"on_each_member's_sign": {"agree": 3, "disagree": 0}, "on_each_pair's_order": {"agree": 0, "disagree": 0, "too_close_to_tell": 3}, "mean_difference": -31.7, "mean_absolute_difference_as_percent_of_the_mean_size": 971.4, "mean_absolute_difference_in_changes_between_members_as_percent_of_their_mean_size": null}, "HSE06 against r²SCAN+rVV10": {"on_each_member's_sign": {"agree": 3, "disagree": 0}, "on_each_pair's_order": {"agree": 0, "disagree": 1, "too_close_to_tell": 2}, "mean_difference": -88.7, "mean_absolute_difference_as_percent_of_the_mean_size": 2715.3, "mean_absolute_difference_in_changes_between_members_as_percent_of_their_mean_size": null}}}, {"quantity": "the brookite phase's energy over the rutile one's, in meV per formula unit", "methods_and_checks": [{"for": ["n = 0"], "about": "DFT in VASP at 0 K, in small ordered cells, from structures that the learned potential PET-MAD proposed. Each functional has its own relaxations, but for HSE06, which is on the r²SCAN+rVV10 structures. Of the checks against measurements that bear on such cells, r²SCAN+rVV10 passed none and missed 1, as the members' records say. Every method here puts undoped anatase, brookite and α-PbO₂-type TiO₂ below rutile, though all three are measured to lie above it."}, {"for": ["n = 1 in 16 formula units, Ti₁₅HfO₃₂", "n = 1 in 8 formula units, Ti₇HfO₁₆"], "about": "DFT in VASP at 0 K, in small ordered cells, from structures that the learned potential PET-MAD proposed. Each functional has its own relaxations, but for HSE06, which is on the r²SCAN+rVV10 structures. Of the checks against measurements that bear on such cells, r²SCAN+rVV10 passed none and missed 1, as the members' records say. A doped cell is one arrangement in one shape of cell, either of which can decide the sign of a change. Every method here puts undoped anatase, brookite and α-PbO₂-type TiO₂ below rutile, though all three are measured to lie above it."}], "members": [{"member": "n = 0", "r²SCAN+rVV10": -15.7, "PBEsol": -41.3, "LDA": -31.4, "HSE06": -40.8}, {"member": "n = 1 in 16 formula units, Ti₁₅HfO₃₂", "r²SCAN+rVV10": -16.7, "PBEsol": -42.9, "LDA": -33.0, "HSE06": -44.6}, {"member": "n = 1 in 8 formula units, Ti₇HfO₁₆", "r²SCAN+rVV10": -20.3, "PBEsol": -45.1, "LDA": -37.5, "HSE06": -45.5}], "agreement": {"margin": 1.5, "all methods": {"on_each_member's_sign": {"agree": 3, "disagree": 0}, "on_each_pair's_order": {"agree": 1, "disagree": 0, "too_close_to_tell": 2}}, "PBEsol against r²SCAN+rVV10": {"on_each_member's_sign": {"agree": 3, "disagree": 0}, "on_each_pair's_order": {"agree": 2, "disagree": 0, "too_close_to_tell": 1}, "mean_difference": -25.5, "mean_absolute_difference_as_percent_of_the_mean_size": 145.4, "mean_absolute_difference_in_changes_between_members_as_percent_of_their_mean_size": 30.4}, "LDA against r²SCAN+rVV10": {"on_each_member's_sign": {"agree": 3, "disagree": 0}, "on_each_pair's_order": {"agree": 2, "disagree": 0, "too_close_to_tell": 1}, "mean_difference": -16.4, "mean_absolute_difference_as_percent_of_the_mean_size": 93.4, "mean_absolute_difference_in_changes_between_members_as_percent_of_their_mean_size": 32.6}, "HSE06 against r²SCAN+rVV10": {"on_each_member's_sign": {"agree": 3, "disagree": 0}, "on_each_pair's_order": {"agree": 1, "disagree": 0, "too_close_to_tell": 2}, "mean_difference": -26.1, "mean_absolute_difference_as_percent_of_the_mean_size": 148.4, "mean_absolute_difference_in_changes_between_members_as_percent_of_their_mean_size": 60.9}}}, {"quantity": "the α-PbO₂-type phase's energy over the rutile one's, in meV per formula unit", "methods_and_checks": [{"for": ["n = 0"], "about": "DFT in VASP at 0 K, in small ordered cells, from structures that the learned potential PET-MAD proposed. Each functional has its own relaxations, but for HSE06, which is on the r²SCAN+rVV10 structures. Of the checks against measurements that bear on such cells, r²SCAN+rVV10 passed none and missed 1, as the members' records say. Every method here puts undoped anatase, brookite and α-PbO₂-type TiO₂ below rutile, though all three are measured to lie above it."}, {"for": ["n = 1 in 16 formula units, Ti₁₅HfO₃₂", "n = 1 in 8 formula units, Ti₇HfO₁₆"], "about": "DFT in VASP at 0 K, in small ordered cells, from structures that the learned potential PET-MAD proposed. Each functional has its own relaxations, but for HSE06, which is on the r²SCAN+rVV10 structures. Of the checks against measurements that bear on such cells, r²SCAN+rVV10 passed none and missed 1, as the members' records say. A doped cell is one arrangement in one shape of cell, either of which can decide the sign of a change. Every method here puts undoped anatase, brookite and α-PbO₂-type TiO₂ below rutile, though all three are measured to lie above it."}], "members": [{"member": "n = 0", "r²SCAN+rVV10": -26.6, "PBEsol": -22.4, "LDA": -28.5, "HSE06": -6.2}, {"member": "n = 1 in 16 formula units, Ti₁₅HfO₃₂", "r²SCAN+rVV10": -33.6, "PBEsol": -29.3, "LDA": -35.8, "HSE06": -16.1}, {"member": "n = 1 in 8 formula units, Ti₇HfO₁₆", "r²SCAN+rVV10": -41.4, "PBEsol": -34.8, "LDA": -44.2, "HSE06": -20.8}], "agreement": {"margin": 1.5, "all methods": {"on_each_member's_sign": {"agree": 3, "disagree": 0}, "on_each_pair's_order": {"agree": 3, "disagree": 0}}, "PBEsol against r²SCAN+rVV10": {"on_each_member's_sign": {"agree": 3, "disagree": 0}, "on_each_pair's_order": {"agree": 3, "disagree": 0}, "mean_difference": 5.03, "mean_absolute_difference_as_percent_of_the_mean_size": 14.9, "mean_absolute_difference_in_changes_between_members_as_percent_of_their_mean_size": 16.2}, "LDA against r²SCAN+rVV10": {"on_each_member's_sign": {"agree": 3, "disagree": 0}, "on_each_pair's_order": {"agree": 3, "disagree": 0}, "mean_difference": -2.3, "mean_absolute_difference_as_percent_of_the_mean_size": 6.8, "mean_absolute_difference_in_changes_between_members_as_percent_of_their_mean_size": 6.1}, "HSE06 against r²SCAN+rVV10": {"on_each_member's_sign": {"agree": 3, "disagree": 0}, "on_each_pair's_order": {"agree": 3, "disagree": 0}, "mean_difference": 19.5, "mean_absolute_difference_as_percent_of_the_mean_size": 57.6, "mean_absolute_difference_in_changes_between_members_as_percent_of_their_mean_size": 20.9}}}]}